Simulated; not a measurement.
{"formula": "RbPaCl6", "space_group": "R-3m", "property": "effective masses", "method": {"name": "r²SCAN+rVV10 without spin–orbit coupling or phonons, as the bare bands' conductivity masses, averaged over each edge's carriers at 300 K", "program": "The DFT code and BoltzTraP2 26.3.1"}, "notes": ["A carrier's mass is the harmonic mean over directions.", "The distance to the next band is the least at one k-point, among the states within 0.1 eV of the edge.", "A density-of-states mass gives the effective density of states at 300 K, and can lie under the conductivity mass where a band isn't parabolic.", "Values are capped at 50 mₑ. A heavier mass is only rough, and the interpolation's noise can make it far too light.", "In reality an actinide's 5f bands are much changed by spin–orbit coupling and by correlation, which are left out, so the figures for any edge that is made of them are only a rough guide.", "Coordinates of k are in the reciprocal axes of the conventional cell.", "The remaining notes are on the crystal's structure and ground state.", "Few compounds of Pa have been made, so a missing competing phase is likelier than usual.", "Where empty 5f levels set the gap, that in r²SCAN+rVV10 can be far narrower than a hybrid functional's, and we haven't tested it against measurement.", "With spin–orbit coupling a gap in r²SCAN+rVV10 is usually too narrow, so it needn't be nearer the real one than the gap without."], "caution": "Some of these results are doubtful; see the notes after them.", "values": {"electron_mass_mₑ": "over 50", "electron_masses_by_direction_mₑ": {"in the ab plane": "over 50", "along c": "over 50"}, "electron_density_of_states_mass_mₑ": 32, "effective_density_of_conduction_states_at_300_K_per_cm3": 4.5e+21, "conduction_bottom_at": "zone-boundary point k = (0, 1, 0.5)", "distance_to_the_next_conduction_band_eV": 0.24, "hole_mass_mₑ": 1.7, "hole_masses_by_direction_mₑ": {"in the ab plane": 1.3, "along c": 3.2}, "hole_density_of_states_mass_mₑ": 1.7, "effective_density_of_valence_states_at_300_K_per_cm3": 5.7e+19, "valence_top_at": "Γ", "distance_to_the_next_valence_band_eV": 0.52}, "structure": {"cell": {"a": 9.724, "c": 9.093}, "sites": [["Rb", "3a", 0, 0, 0], ["Pa", "3b", 0, 0, 0.5], ["Cl", "18h", 0.1221, 0.8779, 0.6655]], "relaxed_in": "r²SCAN+rVV10", "starting_structure": "a calculated one from the Alexandria database"}, "ground_state": {"method": "r²SCAN+rVV10", "program": "dft", "energy_above_hull_meV_per_atom": 14, "magnetic_order": "none"}, "notes_on_the_results": {"notes": ["Electrons, whose edge lies at the zone-boundary point k = (0, 1, 0.5): 410 mₑ in the ab plane and 510 along c, with a harmonic mean of 440. Their density-of-states mass, with all bands and valleys, is 31.6 mₑ. At the edge's own wavevector, the next band lies 0.36 eV higher. Among the states within 0.1 eV of the edge, that vertical distance falls to about 0.24 eV.", "With spin–orbit coupling the conduction bottom is at Γ, so the electrons' masses may differ from these.", "The remaining notes are on the crystal's structure and ground state.", "The crystal's relaxation began in space group C2/m with 8 atoms in the primitive cell, and ended within 0.03 Å of the higher symmetry of space group R-3m.", "The crystal's strongest bonds, judged by their lengths, formed layers before its relaxation, and now form a three-dimensional network.", "The crystal lies 14 meV per atom above another structure of this formula, one from our own calculations in space group R-3."], "on_the_method": {"known_error": "We have no test on bands as narrow as its electrons', whose masses depend strongly on the functional, and whose real carriers often hop as small polarons."}}, "run_times": {"this_property": ["r²SCAN+rVV10 single point with band energies, 4 runs (8 atoms, 40 k-points): from 6 s (bands at 216 k-points) to 12 s (bands at 320 k-points) on 16 vCPUs (AMD EPYC), summing to 36 s.", "r²SCAN+rVV10 single point with band energies (8 atoms, 40 k-points, bands at 33 k-points): 9 s on 4 vCPUs (AMD EPYC).", "BoltzTraP2, band interpolation and Boltzmann transport (8 atoms, 5 bands, 287 irreducible k-points): 5 s on 4 vCPUs (Intel Xeon).", "Together these used 11 vCPU-minutes."]}}